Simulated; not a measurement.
{"material": "Al0.75Sc0.25N with Mg on 2.08% of the cation sites and Zr on 2.08% of the cation sites, stress-free", "series": ["Al0.75Sc0.25N with 1 Mg on cation sites and 1 X on cation sites, in a cell of 48 formula units, stress-free: the element X changes", "Al0.75Sc0.25N with 1 X on cation sites and 1 Zr on cation sites, in a cell of 48 formula units, stress-free: the element X changes", "Al0.75Sc0.25N with n Mg on cation sites and n Zr on cation sites, in a cell of 48 formula units, stress-free: the number n changes"], "method": "Plane-wave PAW DFT in our DFT code, with static nuclei, in a neutral periodic cell of 48 formula units, Al34Sc12ZrMgN48. Structures were searched with the learned potential PET-MAD, which also proposed the steps, and relaxed on r²SCAN+rVV10's forces at the k-point (¼, ¼, ¼). Values in r²SCAN, PBEsol and LDA are each relaxed again in that functional, on its own lattice, and HSE06's are single points on the r²SCAN+rVV10 structures. Energies, gaps and charges are taken on four k-points that include Γ, after a search for lower electronic states, which also tries spin in the main method, and in the others if the gap is narrow. A gap is between the last filled and the first empty level there, a defect's included. The smooth cutoff is centred at 570 eV, or 510 eV in HSE06. The cell's size and c/a are free, and it keeps its hexagonal shape. The cations are in one fixed quasi-random arrangement. Coordinations are Hoppe's effective ones, with their weighted bond lengths. The dopants' and vacancies' sites aren't searched again in the reversed state, so it can differ in energy. Uniform reversal is a climbing elastic band on which the columns of atoms along c are held in step. The atoms are otherwise free. A barrier is its top over the starting state. That top wasn't tested for a second unstable direction, so a lower way may lie beside it. The polarisation is half the charge that a reversal moves along c, by Berry phases. Those phases, and the images' and the reversed state's energies, are at (¼, ¼, ¼). The steepest slope is the field along c at which the band's own path would run downhill throughout. Nothing is relaxed in a field, so it only estimates the intrinsic coercive field. Real films switch by nuclei and moving walls, at lower fields. The free path holds no atoms, and its barrier depends on the cell's size. It was searched with PET-MAD, on which its way between the saddles rests. The other methods have only the saddle that is highest in the main one.", "known_errors": ["The checks against measurements give mean differences, for r²SCAN+rVV10 unless another method is named. Our marks were set beforehand. A value's is in brackets, and changes between compositions or stresses have to be within 50% of their size, with 80% going the right way.", "The polarisation, against the remanent one of AlScN, AlBN, AlYN, AlGdN, GaScN and ZnMgO films: 7% off on 15 values (mark 10%); the changes are 37% off; 6 of 6 go the right way. This met our marks.", "The steepest slope of a uniform reversal's energy against its polarisation, in stress-free cells, against alloy films' coercive fields: 4.0 times as large on 9 values (mark 50%). This missed our marks. In clamped AlScN it's 6 times. Films switch by nuclei and moving walls.", "That slope's relative changes, against those of coercive fields: the changes are 39% off; 12 of 14 go the right way. This met our marks.", "Barriers have no measured values. Other dopants weren't checked, nor the effects of vacancies.", "VASP's r²SCAN+rVV10 differs by 1% on 6 barriers (of 228 meV per formula unit on average).", "In undoped crystals, on 24 barriers (of 409 meV per formula unit on average), the differences from the RPA are 3% for r²SCAN+rVV10, 4% for r²SCAN, 8% for PBEsol, 4% for LDA and 2% for HSE06.", "The free path is searched twice, the second time harder, and the lower sound one is kept. ", "Our DFT code warns that the Berry phases' mesh is coarse, but 2×2×4 k-points changed 7 polarisations by 0.2% at most.", "Another quasi-random arrangement of the dopants changed 12 uniform barriers by 4% on average, and 19 meV per formula unit at most."], "starting_state": {"r²SCAN+rVV10": {"a_A": 3.236, "c_A": 5.01, "c_over_a": 1.549, "mean_u": 0.3917, "least_and_most_buckling_of_a_column_A": [0.33, 0.63], "volume_per_cation_site_A3": 22.72, "by_element": {"Al": {"coordination": 4.0, "bond_A": 1.902, "bader_charge_e": 2.49}, "Sc": {"coordination": 4.0, "bond_A": 2.076, "bader_charge_e": 1.89}, "Mg": {"coordination": 4.0, "bond_A": 2.052, "bader_charge_e": 1.69}, "Zr": {"coordination": 4.0, "bond_A": 2.073, "bader_charge_e": 2.32}, "N": {"coordination": 3.8, "bond_A": 1.935, "bader_charge_e": -2.32}}}, "gap_eV": {"r²SCAN+rVV10": 3.83, "HSE06": 4.71}}, "uniform_reversal": {"by the layered hexagonal structure": {"motion": "Each buckled layer flattens, and buckles the other way.", "barrier_meV_per_formula_unit": {"r²SCAN+rVV10": 108.6, "r²SCAN": 117.9, "PBEsol": 76.2, "LDA": 70.4, "HSE06": 105.7}, "polarisation_uC_per_cm2": {"r²SCAN+rVV10": 114.7, "r²SCAN": 115.1, "PBEsol": 113.3, "LDA": 114.1}, "steepest_slope_as_a_field_there_and_back_MV_per_cm": {"r²SCAN+rVV10": [16.1, 15.1], "r²SCAN": [17.3, 16.3], "PBEsol": [12.2, 11.4], "LDA": [11.8, 10.9]}, "reversed_state's_energy_meV_per_formula_unit": {"r²SCAN+rVV10": 7.0, "r²SCAN": 6.9, "PBEsol": 6.2, "LDA": 6.6}, "r²SCAN+rVV10": {"anions'_mean_travel_against_the_cations_A": 1.085, "effective_charge_of_an_anion_over_that_travel_e": -3.0, "images": {"charge_switched_uC_per_cm2": [0.0, 7.5, 17.4, 32.1, 53.2, 81.7, 117.2, 148.5, 176.4, 197.0, 211.7, 221.8, 229.5], "energy_meV_per_formula_unit": [0.0, 8.1, 29.1, 61.7, 93.8, 107.0, 103.4, 108.0, 95.3, 65.3, 34.8, 14.7, 7.0], "largest_force_left_eV_per_A": 0.05}}, "top": {"r²SCAN+rVV10": {"a_A": 3.384, "c_A": 4.371, "c_over_a": 1.292, "mean_u": 0.5293, "least_and_most_buckling_of_a_column_A": [-0.15, -0.08], "volume_per_cation_site_A3": 21.67, "by_element": {"Al": {"coordination": 4.2, "bond_A": 1.946, "bader_charge_e": 2.51}, "Sc": {"coordination": 4.7, "bond_A": 2.104, "bader_charge_e": 1.88}, "Mg": {"coordination": 4.5, "bond_A": 2.072, "bader_charge_e": 1.7}, "Zr": {"coordination": 4.7, "bond_A": 2.094, "bader_charge_e": 2.34}, "N": {"coordination": 4.2, "bond_A": 1.982, "bader_charge_e": -2.33}}}, "gap_eV": {"r²SCAN+rVV10": 2.3, "HSE06": 3.13}}}}, "lowest_free_path_found": {"search": "PET-MAD relaxed 10 paths, towards 1 reversed state. The one that was kept, by its r²SCAN+rVV10 top, began as the route by the layered hexagonal structure, taken by single columns. It has 21 high summits in PET-MAD, of which r²SCAN+rVV10 refined 1.", "barrier_meV_per_formula_unit": {"r²SCAN+rVV10": 73.8, "r²SCAN": 71.8, "PBEsol": 68.4, "LDA": 70.0, "HSE06": 70.1}, "r²SCAN+rVV10": {"barrier_eV_per_cell": 3.54, "barrier_over_the_lowest_uniform_one": 0.68, "columns_at_the_top": {"under a fifth of the way": 9, "on their way": 1, "over four fifths of the way": 14}}, "top": {"r²SCAN+rVV10": {"a_A": 3.264, "c_A": 4.971, "c_over_a": 1.523, "mean_u": 0.5221, "least_and_most_buckling_of_a_column_A": [-0.61, 0.59], "volume_per_cation_site_A3": 22.93, "by_element": {"Al": {"coordination": 3.9, "bond_A": 1.898, "bader_charge_e": 2.5}, "Sc": {"coordination": 4.0, "bond_A": 2.078, "bader_charge_e": 1.89}, "Mg": {"coordination": 3.9, "bond_A": 2.046, "bader_charge_e": 1.7}, "Zr": {"coordination": 4.0, "bond_A": 2.078, "bader_charge_e": 2.34}, "N": {"coordination": 3.7, "bond_A": 1.932, "bader_charge_e": -2.32}}}, "gap_eV": {"r²SCAN+rVV10": 3.15, "HSE06": 4.01}}}, "changes": {"from": "AlN with Sc on 25% of the cation sites, stress-free", "the barrier to uniform reversal by the layered hexagonal structure, in meV per formula unit": {"r²SCAN+rVV10": -8.8, "r²SCAN": -8.9, "PBEsol": -9.2, "LDA": -9.4, "HSE06": -9.6, "methods_agree_on_the_sign": "yes"}, "the barrier on the lowest free path found, in meV per formula unit": {"r²SCAN+rVV10": -1.4, "r²SCAN": -1.4, "PBEsol": -3.0, "LDA": -3.4, "HSE06": -2.2, "methods_agree_on_the_sign": "too close to tell"}, "the polarisation that reverses by the layered hexagonal structure, in μC/cm²": {"r²SCAN+rVV10": -2.2, "r²SCAN": -2.2, "PBEsol": -2.3, "LDA": -2.5, "methods_agree_on_the_sign": "yes"}}, "r²SCAN+rVV10_structure_at_the_top_by_the_layered_hexagonal_structure": {"cell_A": [[10.151, 0.0, 0.0], [0.0, 11.722, 0.0], [0.0, 0.0, 8.742]], "fractional_positions": {"Al": "0.9969 0.0032 0.9639; 0.1562 0.2521 0.9670; 0.0003 0.1622 0.2170; 0.1665 0.4101 0.2088; 0.9960 0.0009 0.4657; 0.1573 0.2518 0.4627; 0.9973 0.1625 0.7130; 0.1579 0.4157 0.7204; 0.0017 0.5018 0.9801; 0.1606 0.9224 0.2190; 0.0017 0.5022 0.4486; 0.1600 0.7532 0.4582; 0.9975 0.6695 0.7122; 0.1591 0.9178 0.7103; 0.3282 0.1719 0.2142; 0.4985 0.4136 0.2127; 0.5050 0.2493 0.4601; 0.3313 0.4965 0.9626; 0.5052 0.7468 0.9575; 0.5016 0.9192 0.2184; 0.5038 0.7530 0.4722; 0.5053 0.9170 0.7117; 0.8369 0.2436 0.9681; 0.6704 0.1608 0.2241; 0.6718 0.9962 0.4621; 0.8347 0.2420 0.4622; 0.6706 0.1582 0.7071; 0.6671 0.5074 0.9763; 0.8355 0.7499 0.9623; 0.8392 0.9189 0.2196; 0.6675 0.5013 0.4537; 0.8379 0.7533 0.4669; 0.6738 0.6744 0.7097; 0.8371 0.9170 0.7104", "Sc": "0.1562 0.7527 0.9734; 0.3300 0.9987 0.9688; 0.5071 0.2499 0.9759; 0.3329 0.0005 0.4660; 0.3278 0.1734 0.7179; 0.5070 0.4174 0.7200; 0.3356 0.6673 0.2181; 0.3280 0.4919 0.4680; 0.3301 0.6708 0.7167; 0.6735 0.9939 0.9703; 0.8342 0.4087 0.2162; 0.6691 0.6755 0.2219", "Mg": "0.9975 0.6696 0.2190", "Zr": "0.8388 0.4167 0.7186", "N": "0.9988 0.0032 0.2335; 0.1605 0.2482 0.2293; 0.9992 0.1642 0.4805; 0.1484 0.4106 0.4838; 0.9987 0.0019 0.7283; 0.1460 0.2556 0.7333; 0.9974 0.1659 0.9817; 0.1637 0.4161 0.9783; 0.0109 0.4945 0.2244; 0.1670 0.7630 0.2325; 0.9998 0.6634 0.4848; 0.1529 0.9153 0.4784; 0.0075 0.5078 0.7374; 0.1531 0.7585 0.7267; 0.9851 0.6599 0.9741; 0.1525 0.9260 0.9844; 0.3335 0.0053 0.2283; 0.5024 0.2469 0.2329; 0.3301 0.1832 0.4749; 0.5151 0.4114 0.4766; 0.3319 0.9913 0.7257; 0.5159 0.2418 0.7283; 0.3203 0.1774 0.9844; 0.5028 0.4273 0.9827; 0.3312 0.4829 0.2265; 0.4996 0.7633 0.2402; 0.3317 0.6741 0.4787; 0.5122 0.9150 0.4812; 0.3219 0.4902 0.7325; 0.5132 0.7559 0.7233; 0.3436 0.6607 0.9757; 0.5004 0.9040 0.9825; 0.6691 0.9978 0.2349; 0.8357 0.2346 0.2366; 0.6682 0.1625 0.4740; 0.8333 0.4158 0.4753; 0.6706 0.9976 0.7241; 0.8322 0.2360 0.7269; 0.6815 0.1669 0.9899; 0.8342 0.4110 0.9780; 0.6570 0.4963 0.2250; 0.8358 0.7640 0.2401; 0.6696 0.6645 0.4833; 0.8357 0.9191 0.4822; 0.6747 0.5156 0.7381; 0.8355 0.7544 0.7220; 0.6703 0.6712 0.9752; 0.8482 0.9095 0.9802"}}, "run_times": ["one route's r²SCAN+rVV10 relaxations and elastic bands in our DFT code, with starts and steps from PET-MAD (96 atoms): 799 s on 8 vCPUs (Intel Xeon 6975P-C).", "a search for paths with PET-MAD, and its r²SCAN+rVV10 saddles in our DFT code, 2 runs (96 atoms): 2,200 to 6,738 s each on 16 vCPUs (AMD EPYC 9755, Intel Xeon 6975P-C).", "r²SCAN+rVV10 single points in our DFT code, with a search for lower electronic states and Bader charges (96 atoms): 701 s on 8 vCPUs (AMD EPYC 9755).", "the phases, bands and saddle relaxed again in r²SCAN, in our DFT code, with steps from PET-MAD (96 atoms): 478 s on 8 vCPUs (AMD EPYC 9755).", "r²SCAN single points in our DFT code, with a search for lower electronic states (96 atoms): 374 s on 8 vCPUs (AMD EPYC 9755).", "the phases, bands and saddle relaxed again in PBEsol, in our DFT code, with steps from PET-MAD (96 atoms): 368 s on 8 vCPUs (AMD EPYC 9755).", "PBEsol single points in our DFT code, with a search for lower electronic states (96 atoms): 71 s on 8 vCPUs (AMD EPYC 9755).", "the phases, bands and saddle relaxed again in LDA, in our DFT code, with steps from PET-MAD (96 atoms): 473 s on 8 vCPUs (AMD EPYC 9755).", "LDA single points in our DFT code, with a search for lower electronic states (96 atoms): 87 s on 8 vCPUs (AMD EPYC 9755).", "HSE06 single points in our DFT code, with a search for lower electronic states (96 atoms): 37 s on one H100.", "r²SCAN+rVV10 single points in our DFT code, with a search for lower electronic states and Berry phases (96 atoms): 527 s on 8 vCPUs (AMD EPYC 9755).", "r²SCAN single points in our DFT code, with a search for lower electronic states and Berry phases (96 atoms): 420 s on 8 vCPUs (AMD EPYC 9755).", "PBEsol single points in our DFT code, with a search for lower electronic states and Berry phases (96 atoms): 101 s on 8 vCPUs (AMD EPYC 9755).", "LDA single points in our DFT code, with a search for lower electronic states and Berry phases (96 atoms): 83 s on 8 vCPUs (AMD EPYC 9755)."]}